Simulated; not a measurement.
{"molecule": "MnCl(CO)4", "what": "The cross section and rate for the ionisation of tetracarbonylchloromanganese by electrons, with its polarisability, in the gas", "formula": "C4ClMnO4", "ligands": {"CO": "carbonyl"}, "about": "Each species is calculated as one molecule in vacuum, in its lowest form found. Molecules are chosen to fill series, and some have never been made.", "series": ["The ions of MCl(CO)4, in the gas", "The ions of Mn(CO)4X, in the gas", "The ions of MnCl(CO)ₙ, in the gas"], "method": {"structure": "The lowest form found of the neutral, a singlet, from starts that the learned potential OrbMol-v2 proposed. It was relaxed in ωB97X-D3(BJ), in PySCF.", "cross_section": "The binary-encounter-Bethe (BEB) model of Kim and Rudd (Phys. Rev. A 50, 3954), a formula with no fitted constant, on the binding and kinetic energies of Hartree–Fock orbitals from PySCF 2.15.1. Those are in def2-TZVP. The level with the largest share (62%) of the orbital that ωB97X-D3(BJ)'s ion lacks is moved to ωB97M-V's vertical ionisation energy, as is any that lies above that, and the others keep Hartree–Fock's energies, which are often too deep. The rates depend strongly on those levels, so they're rougher than the peak. It's the total over all the ions that a collision gives, but leaves out excitation followed by autoionisation. Orbitals of like energies are listed together. Atoms beyond Ne have that basis uncontracted, and SBKJC core potentials, after Huo and Kim (Chem. Phys. Lett. 319, 576). Ionisation from those cores is left out.", "on_G₀W₀'s_levels": "The same sum, on ωB97X-D3(BJ)'s orbitals in that basis, with their binding energies from PySCF's G₀W₀ (density-fitted, by analytic continuation), and with no level moved. Each estimates a band of the photoelectron spectrum, without spin–orbit coupling, though beyond about 20 eV a real band often breaks up into satellites. Levels that DFT puts deeper than 40 eV only keep DFT's energies, and are marked so. A level's make-up is Löwdin's, in the free atoms' orbitals.", "dipole_and_polarisability": "ωB97M-V without its VV10 term, in PySCF, with all electrons in x2c-TZVPPall and diffuse functions. The polarisability is the electronic part alone, from the dipole in small static fields."}, "checks_against_measurements": ["On 1 measured peak cross section of a transition metal's compound, BEB on Hartree–Fock's levels is off by 0.30 Å² (2.0%), but that is too few to judge. BEB on G₀W₀'s levels is off by 9.7%.", "The rates, and the cross sections away from the peak, aren't checked.", "On 23 measured first photoelectron bands of transition metals' compounds (mostly closed shells), G₀W₀ is off by a mean of 0.25 eV (2.6%) and at most 0.7 eV, which passes the limit of 5% that was set beforehand. Their deeper levels aren't checked.", "On 16 measured polarisabilities (of hydrides, halides, three metallocenes and OsO4), ωB97M-V is off by a mean of 0.31 Å³ (3.6%), which passes the limit of 6% that was set beforehand, as do its trends. It had no case like this one, so this counts as unchecked."], "doubts": ["Some of these results are doubtful; see the notes after them."], "vertical_ionisation_energy_eV": {"ωB97M-V": 8.9, "PBE0-D3(BJ)": 8.9, "r²SCAN-D4": 9.0, "B2GP-PLYP-D3(BJ)": 9.79}, "Hartree–Fock_orbitals_[binding_eV,kinetic_eV,electrons]": [[10.6, 57.9, 2, "moved to the ionisation energy"], [10.8, 85.9, 2], [11.4, 22.3, 2], [11.8, 131.4, 2], [12.9, 104.0, 2], [13.1, 69.4, 2], [17.3, 55.9, 6], [18.1, 54.1, 8], [18.6, 51.9, 8], [20.1, 52.4, 2], [22.6, 71.4, 6], [23.5, 58.5, 2], [27.8, 15.2, 2], [42.0, 78.0, 8], [68.0, 93.2, 6], [105.7, 50.9, 2], [310.3, 436.1, 8], [562.9, 794.4, 8]], "BEB_cross_section_Å²": {"10 eV": 0.128, "12 eV": 0.505, "15 eV": 1.59, "20 eV": 3.7, "30 eV": 8.53, "50 eV": 13.5, "70 eV": 15.3, "100 eV": 15.8, "200 eV": 13.7, "500 eV": 8.71, "1000 eV": 5.46}, "its_peak": {"eV": 96, "Å²": 15.8}, "BEB_rate_coefficient_for_Maxwellian_electrons_m³_per_s": {"kT = 2 eV": {"value": 2.9e-16, "with_the_methods'_highest_and_lowest_ionisation_energies": [2.2e-16, 2.9e-16]}, "kT = 3 eV": {"value": 2.2e-15, "with_the_methods'_highest_and_lowest_ionisation_energies": [1.9e-15, 2.2e-15]}, "kT = 5 eV": {"value": 1.5e-14, "with_the_methods'_highest_and_lowest_ionisation_energies": [1.4e-14, 1.5e-14]}, "kT = 10 eV": {"value": 8.6e-14, "with_the_methods'_highest_and_lowest_ionisation_energies": [8.2e-14, 8.6e-14]}}, "on_G₀W₀'s_levels": {"G₀W₀_levels_[binding_eV,kinetic_eV,electrons,make-up]": [[9.0, 86.2, 2, "51% Cl 3p, 40% Mn 3d"], [9.1, 105.3, 2, "56% Mn 3d"], [9.2, 127.2, 2, "77% Mn 3d"], [10.9, 71.0, 2, "43% Cl 3p, 37% Mn 3d"], [11.0, 24.3, 2, "93% Cl 3p"], [11.8, 52.1, 2, "69% Cl 3p, 24% Mn 3d"], [15.1, 53.8, 2, "33% C 2s, 31% O 2p"], [15.2, 64.4, 2, "30% O 2p, 28% C 2s"], [15.4, 65.3, 2, "28% C 2s, 23% O 2p"], [16.4, 55.3, 6, "66% O 2p, 29% C 2p"], [16.9, 53.4, 10, "60% O 2p, 32% C 2p"], [17.4, 57.3, 2, "49% O 2p, 22% C 2p"], [19.5, 72.1, 4, "54% O 2p, 20% O 2s"], [19.8, 70.7, 2, "55% O 2p, 20% O 2s"], [20.2, 55.2, 2, "31% C 2s, 26% O 2p"], [23.7, 15.5, 2, "90% Cl 3s"], [35.6, 79.2, 8, "57% O 2s"], [59.2, 93.0, 6, "98% Mn 3p", "DFT's"], [91.8, 50.8, 2, "95% Mn 3s", "DFT's"], [283.7, 435.3, 8, "99% C 1s", "DFT's"], [526.0, 793.7, 8, "100% O 1s", "DFT's"]], "BEB_cross_section_Å²": {"10 eV": 0.188, "12 eV": 0.827, "15 eV": 2.18, "20 eV": 5.28, "30 eV": 11.1, "50 eV": 16.5, "70 eV": 18.4, "100 eV": 18.7, "200 eV": 16.1, "500 eV": 10.1, "1000 eV": 6.3}, "its_peak": {"eV": 92, "Å²": 18.8}, "BEB_rate_coefficient_for_Maxwellian_electrons_m³_per_s": {"kT = 2 eV": 4.2e-16, "kT = 3 eV": 3.2e-15, "kT = 5 eV": 2.1e-14, "kT = 10 eV": 1.1e-13}, "agreement": "Its first level, at 9.04 eV, is 1% above ωB97M-V's vertical ionisation energy. Its peak is 19% above that on Hartree–Fock's levels, and its rate at kT = 3 eV is 43% above theirs."}, "in_ωB97M-V": {"dipole_moment_D": 2.59, "mean_polarisability_Å³": 15.2}, "atoms_in_ωB97X-D3(BJ)_Å": "Mn 0.000 0.000 0.000; Cl -1.657 -0.451 -1.415; C 1.134 -0.917 -1.208; O 1.799 -1.467 -1.935; C 1.172 1.375 0.171; O 1.890 2.254 0.247; C -1.295 0.873 1.070; O -2.077 1.391 1.698; C 0.731 -0.836 1.436; O 1.164 -1.389 2.331", "notes_on_the_results": {"doubts": ["The double hybrid lies 0.79 eV outside the other functionals' range for the vertical ionisation energy. Either side may be wrong, as where one determinant describes a species badly."]}, "run_times": ["ωB97X-D3(BJ) relaxations of a neutral species, with its vibrations, and its single points in four functionals and with spin–orbit coupling, and its ions at that structure, its Hartree–Fock orbitals and its dipole in small fields, in PySCF (10 atoms): 1,449 s on 8 vCPUs (AMD EPYC).", "ωB97X-D3(BJ) single points of a neutral and its cation, with the neutral's Hartree–Fock orbitals and G0W0 levels, in PySCF (10 atoms): 221 s on 8 vCPUs (AMD EPYC)."]}